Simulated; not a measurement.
{"formula": "NaAgFeBr5", "space_group": "C2/c", "property": "altermagnetism and spin splitting", "method": {"name": "r²SCAN+U+rVV10 (U = 2.5 eV on Fe)", "program": "dft", "known_error": "Its classing of a given order agreed with a second analysis for all 137 antiferromagnets in our tests, so it is as sure as the calculated order and structure."}, "notes": ["These values belong to the calculated collinear order, which may well not be the real one, and another order would have others.", "The remaining notes are on the crystal's structure and ground state.", "In our tests on five chlorides and bromides, the gap in r²SCAN with a U was up to 1.5 eV too narrow.", "r²SCAN+U+rVV10 can choose the wrong magnetic order, or give one to a crystal that really has none."], "structure": {"cell": {"a": 9.465, "b": 11.684, "c": 9.322, "beta": 112.19}, "sites": [["Na", "4e", 0, 0.3395, 0.25], ["Ag", "4a", 0, 0, 0], ["Fe", "4e", 0, 0.6654, 0.25], ["Br", "4e", 0, 0.0966, 0.25], ["Br", "8f", 0.1386, 0.2211, 0.6406], ["Br", "8f", 0.1671, 0.4545, 0.9456]], "relaxed_in": "r²SCAN+U+rVV10 (U = 2.5 eV on Fe)", "starting_structure": "a calculated one from the Alexandria database"}, "values": {"is_altermagnet": false, "largest_spin_moment_within_a_sphere_μB": 3.85}, "ground_state": {"method": "r²SCAN+U+rVV10", "program": "dft", "energy_above_hull_meV_per_atom": 60, "magnetic_order": "antiferromagnetic"}, "notes_on_the_results": {"notes": ["In the calculated order, spins are parallel out to 5.60 Å, and opposed in half of the Fe–Fe pairs at 6.05 Å and in half at 7.52 Å. The real crystal's pattern can be another.", "It isn't an altermagnet, since a translation takes one spin's atoms to the other's, which makes the two spins' bands the same at every k-point. None of the orders that were searched is one."]}}